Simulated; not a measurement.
{"formula": "HfPt12Sn3", "space_group": "P4/mmm", "property": "Bader charges", "method": {"name": "r²SCAN, with Bader's analysis of the density", "program": "our DFT code", "known_error": "In our tests on over 100 crystals, our DFT code's and VASP's mean charges of an element differed by 0.01 e in the median, and by about 0.3 e at most, in perchlorates, where our DFT code's match a calculation with all the electrons."}, "notes": ["Sites are numbered by element in the order of the structure's list, and are given only where an element's atoms differ by 0.05 e or more.", "A Bader charge is not an oxidation state: in a salt it's usually smaller, and in an alloy it also counts how the atoms share the space.", "Our own script averages the atoms' charges, and gives any maximum of the density on a bond between two like atoms of a non-metal or metalloid to those atoms.", "Electrons between the atoms, as in an electride, count as an atom's unless the density has a maximum there.", "The values leave out spin–orbit coupling."], "structure": {"cell": {"a": 4.016, "c": 16.124}, "sites": [["Hf", "1a", 0, 0, 0], ["Pt", "1c", 0.5, 0.5, 0], ["Pt", "1d", 0.5, 0.5, 0.5], ["Pt", "2h", 0.5, 0.5, 0.2491], ["Pt", "4i", 0, 0.5, 0.122], ["Pt", "4i", 0, 0.5, 0.3747], ["Sn", "1b", 0, 0, 0.5], ["Sn", "2g", 0, 0, 0.2499]], "relaxed_in": "r²SCAN", "starting_structure": "a calculated one from the Alexandria database"}, "values": {"mean_charges_e": {"Hf": 2.02, "Pt": -0.47, "Sn": 1.23}, "charges_of_unlike_sites_e": {"Pt1": -0.58, "Pt2": -0.42, "Pt3": -0.45, "Pt4": -0.53, "Pt5": -0.41}, "mean_basin_volumes_Å3": {"Hf": 11.2, "Pt": 17.3, "Sn": 13.7}}, "ground_state": {"method": "r²SCAN", "program": "our DFT code", "energy_above_hull_meV_per_atom": 0, "magnetic_order": "none"}, "run_times": {"this_property": ["Our DFT code, r²SCAN single point with Bader charges (16 atoms, 864 k-points): 18 s on 16 vCPUs (AMD EPYC)."]}}